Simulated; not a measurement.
{"material": "AlN with Cr on 50% of the cation sites, stress-free", "series": ["AlN with 24 X on cation sites, in a cell of 48 formula units, stress-free: the element X changes", "AlN with n Cr on cation sites, in a cell of 48 formula units, stress-free: the number n changes"], "method": "Plane-wave PAW DFT in our DFT code, with static nuclei, in a neutral periodic cell of 48 formula units, Al24Cr24N48. Structures were searched with the learned potential PET-MAD, which also proposed the steps, and relaxed on r²SCAN+rVV10's forces at the k-point (¼, ¼, ¼). Values in r²SCAN, PBEsol and LDA are each relaxed again in that functional, on its own lattice, and HSE06's are single points on the r²SCAN+rVV10 structures. Energies, gaps and charges are taken on four k-points that include Γ, after a search for lower electronic states, which also tries spin in the main method, and in the others if the gap is narrow. A gap is between the last filled and the first empty level there, a defect's included. The smooth cutoff is centred at 570 eV, or 510 eV in HSE06. The cell's size and c/a are free, and it keeps its hexagonal shape. The cations are in one fixed quasi-random arrangement. The moments of Cr start high and parallel, and there is no Hubbard U. The search for lower states seldom changes that order, though opposed moments can lie lower, and by unlike amounts in different structures. Coordinations are Hoppe's effective ones, with their weighted bond lengths. The dopants' and vacancies' sites aren't searched again in the reversed state, so it can differ in energy. Uniform reversal is a climbing elastic band on which the columns of atoms along c are held in step. The atoms are otherwise free. A barrier is its top over the starting state. That top wasn't tested for a second unstable direction, so a lower way may lie beside it. The polarisation is half the charge that a reversal moves along c, by Berry phases. Those phases, and the images' and the reversed state's energies, are at (¼, ¼, ¼). The steepest slope is the field along c at which the band's own path would run downhill throughout. Nothing is relaxed in a field, so it only estimates the intrinsic coercive field. Real films switch by nuclei and moving walls, at lower fields.", "known_errors": ["The checks against measurements give mean differences, for r²SCAN+rVV10 unless another method is named. Our marks were set beforehand. A value's is in brackets, and changes between compositions or stresses have to be within 50% of their size, with 80% going the right way.", "The polarisation, against the remanent one of AlScN, AlBN, AlYN, AlGdN, GaScN and ZnMgO films: 7% off on 15 values (mark 10%); the changes are 37% off; 6 of 6 go the right way. This met our marks.", "The steepest slope of a uniform reversal's energy against its polarisation, in stress-free cells, against alloy films' coercive fields: 4.0 times as large on 9 values (mark 50%). This missed our marks. In clamped AlScN it's 6 times. Films switch by nuclei and moving walls.", "That slope's relative changes, against those of coercive fields: the changes are 39% off; 12 of 14 go the right way. This met our marks.", "Barriers have no measured values. Other dopants weren't checked, nor the effects of vacancies.", "VASP's r²SCAN+rVV10 differs by 1% on 6 barriers (of 228 meV per formula unit on average).", "In undoped crystals, on 24 barriers (of 409 meV per formula unit on average), the differences from the RPA are 3% for r²SCAN+rVV10, 4% for r²SCAN, 8% for PBEsol, 4% for LDA and 2% for HSE06.", "The free path is searched twice, the second time harder, and the lower sound one is kept. ", "Our DFT code warns that the Berry phases' mesh is coarse, but 2×2×4 k-points changed 7 polarisations by 0.2% at most.", "Another quasi-random arrangement of the dopants changed 12 uniform barriers by 4% on average, and 19 meV per formula unit at most."], "doubts": ["Some of these results are doubtful; see the notes after them."], "starting_state": {"r²SCAN+rVV10": {"a_A": 3.263, "c_A": 4.604, "c_over_a": 1.411, "mean_u": 0.4209, "least_and_most_buckling_of_a_column_A": [0.32, 0.42], "volume_per_cation_site_A3": 21.22, "by_element": {"Al": {"coordination": 4.0, "bond_A": 1.886, "bader_charge_e": 2.5}, "Cr": {"coordination": 4.1, "bond_A": 1.973, "bader_charge_e": 1.55}, "N": {"coordination": 4.0, "bond_A": 1.923, "bader_charge_e": -2.03}}, "moment_muB": 72.0}, "gap_eV": {"r²SCAN+rVV10": 0.0, "HSE06": 0.46}}, "uniform_reversal": {"by the layered hexagonal structure": {"motion": "Each buckled layer flattens, and buckles the other way.", "barrier_meV_per_formula_unit": {"r²SCAN+rVV10": 5.1, "r²SCAN": 10.3}, "no_polarisation": {"r²SCAN+rVV10": "The gap falls under 0.15 eV on this route.", "r²SCAN": "A Berry phase on this route couldn't be calculated.", "PBEsol": "The gap falls under 0.15 eV on this route.", "LDA": "The gap falls under 0.15 eV on this route."}, "reversed_state's_energy_meV_per_formula_unit": {"r²SCAN+rVV10": 0.1, "r²SCAN": 0.0, "PBEsol": -2.6, "LDA": -10.4}, "r²SCAN+rVV10": {"note": "A structure on the way lies below both polar states, so they're only metastable against it.", "images": {"energy_meV_per_formula_unit": [0.0, 0.0, 0.0, 0.2, 3.1, -5.8, -21.6, -5.1, 3.9, 0.1, 0.2, 0.2, 0.1], "largest_force_left_eV_per_A": 0.07}}, "top": {"r²SCAN+rVV10": {"a_A": 3.316, "c_A": 4.373, "c_over_a": 1.319, "mean_u": 0.5509, "least_and_most_buckling_of_a_column_A": [-0.26, -0.19], "volume_per_cation_site_A3": 20.82, "by_element": {"Al": {"coordination": 4.0, "bond_A": 1.9, "bader_charge_e": 2.51}, "Cr": {"coordination": 4.4, "bond_A": 1.997, "bader_charge_e": 1.56}, "N": {"coordination": 4.2, "bond_A": 1.942, "bader_charge_e": -2.04}}, "moment_muB": 72.0}, "gap_eV": {"r²SCAN+rVV10": 0.0, "HSE06": 0.98}}}}, "lowest_free_path_found": {"no_result": "The potential's path had no summit for DFT to refine."}, "changes": {"from": "AlN, stress-free", "the barrier to uniform reversal by the layered hexagonal structure, in meV per formula unit": {"r²SCAN+rVV10": -221.1, "r²SCAN": -224.5, "methods_agree_on_the_sign": "yes among these, but there is no value in PBEsol and LDA"}}, "r²SCAN+rVV10_structure_at_the_top_by_the_layered_hexagonal_structure": {"cell_A": [[9.949, 0.0, 0.0], [0.0, 11.488, 0.0], [0.0, 0.0, 8.745]], "fractional_positions": {"Al": "0.0024 0.0094 0.9650; 0.1594 0.2470 0.9545; 0.9935 0.0001 0.4654; 0.1698 0.2449 0.4748; 0.9963 0.1706 0.7037; 0.1503 0.4166 0.7042; 0.9976 0.6760 0.2086; 0.9928 0.5074 0.4524; 0.9925 0.6651 0.7210; 0.3339 0.1626 0.2052; 0.4929 0.4111 0.2019; 0.4987 0.2471 0.4591; 0.5086 0.9189 0.2203; 0.5159 0.9183 0.7139; 0.8416 0.2553 0.9630; 0.6788 0.0019 0.4566; 0.8359 0.2547 0.4686; 0.6733 0.1676 0.7088; 0.8344 0.4205 0.7094; 0.6653 0.4959 0.9575; 0.8367 0.9180 0.2004; 0.6602 0.4955 0.4724; 0.8330 0.7546 0.4586; 0.6697 0.6649 0.7049", "Cr": "0.0031 0.1672 0.2293; 0.1557 0.4060 0.2306; 0.9997 0.5026 0.9812; 0.1698 0.7529 0.9650; 0.1697 0.9208 0.2210; 0.1669 0.7515 0.4727; 0.1671 0.9208 0.7192; 0.3410 0.9945 0.9670; 0.5070 0.2405 0.9757; 0.3401 0.9964 0.4739; 0.3360 0.1680 0.7301; 0.4939 0.4113 0.7315; 0.3170 0.4944 0.9694; 0.5050 0.7479 0.9676; 0.3355 0.6634 0.2211; 0.3314 0.4938 0.4698; 0.4959 0.7538 0.4730; 0.3354 0.6625 0.7222; 0.6686 0.0076 0.9772; 0.6772 0.1737 0.2268; 0.8248 0.4198 0.2243; 0.8238 0.7481 0.9756; 0.6617 0.6593 0.2310; 0.8390 0.9172 0.7338", "N": "0.9934 0.9978 0.2429; 0.1772 0.2368 0.2550; 0.9971 0.1659 0.4850; 0.1497 0.4141 0.4808; 0.0029 0.0130 0.7438; 0.1525 0.2557 0.7331; 0.9994 0.1704 0.9994; 0.1562 0.4033 0.0052; 0.9913 0.5151 0.2322; 0.1640 0.7500 0.2454; 0.9906 0.6673 0.4969; 0.1571 0.9231 0.4936; 0.9949 0.5007 0.7482; 0.1591 0.7483 0.7411; 0.9978 0.6747 0.9881; 0.1631 0.9242 0.9928; 0.3493 0.0028 0.2429; 0.4916 0.2492 0.2347; 0.3377 0.1699 0.5030; 0.5010 0.4078 0.5029; 0.3481 0.9929 0.7420; 0.5120 0.2422 0.7527; 0.3203 0.1653 0.9807; 0.4993 0.4154 0.9798; 0.3313 0.4893 0.2431; 0.4995 0.7562 0.2483; 0.3331 0.6593 0.4956; 0.5210 0.9229 0.4930; 0.3132 0.4907 0.7429; 0.5139 0.7537 0.7395; 0.3373 0.6649 0.9928; 0.5077 0.9128 0.9969; 0.6750 0.9970 0.2345; 0.8425 0.2558 0.2506; 0.6704 0.1684 0.4850; 0.8326 0.4199 0.4873; 0.6700 0.0084 0.7508; 0.8347 0.2547 0.7373; 0.6852 0.1751 0.0043; 0.8269 0.4163 0.9984; 0.6493 0.4900 0.2507; 0.8363 0.7581 0.2358; 0.6724 0.6634 0.4820; 0.8347 0.9165 0.4995; 0.6721 0.5024 0.7367; 0.8270 0.7428 0.7496; 0.6616 0.6538 0.0048; 0.8425 0.9222 0.9795"}}, "notes_on_the_results": {"doubts": ["The search for electronic states lowered the wurtzite phase by 0.17 eV a cell in LDA and 0.07 eV a cell in HSE06. The lower energy is used, but the atoms weren't relaxed again in that state.", "In the wurtzite phase our DFT code warned of changed_order, lost_moment and unconfirmed_state.", "In r²SCAN+rVV10 the wurtzite phase has almost no gap, for which these k-points are few.", "In PBEsol and LDA, the top of the route by the layered hexagonal structure didn't settle, so it has no value there.", "In r²SCAN+rVV10 the band by the layered hexagonal structure passes through a structure 22 meV per formula unit below both polar states. The barrier that is given counts from the start, and the climb out of that structure is larger.", "The structure found as the top of the route by the layered hexagonal structure lies no higher than an end of its path in HSE06 (-12.9 meV per formula unit), so it's no top there, and isn't given as a barrier.", "In PBEsol the band by the layered hexagonal structure settled on another way than in r²SCAN+rVV10, so its top isn't counted as this route's barrier.", "In LDA the band by the layered hexagonal structure settled on another way than in r²SCAN+rVV10, so its top isn't counted as this route's barrier.", "In images of the route by the layered hexagonal structure, our DFT code warned of changed_order, lost_moment, lower_energy_magnetic_state and unconfirmed_state.", "In r²SCAN+rVV10 the top of the route by the layered hexagonal structure has almost no gap, for which these k-points are few."]}, "run_times": ["one route's r²SCAN+rVV10 relaxations and elastic bands in our DFT code, with starts and steps from PET-MAD (96 atoms): 4,992 s on 4 vCPUs (AMD EPYC).", "a search for paths with PET-MAD, and its r²SCAN+rVV10 saddles in our DFT code: 4,016 s on 8 vCPUs (AMD EPYC).", "a search for paths with PET-MAD, and its r²SCAN+rVV10 saddles in our DFT code: 4,544 s on 16 vCPUs (AMD EPYC).", "r²SCAN+rVV10 single points in our DFT code, with a search for lower electronic states and Bader charges (96 atoms): 1,108 s on 8 vCPUs (AMD EPYC).", "the phases, bands and saddle relaxed again in r²SCAN, in our DFT code, with steps from PET-MAD (96 atoms): 2,530 s on 4 vCPUs (AMD EPYC).", "r²SCAN single points in our DFT code, with a search for lower electronic states (96 atoms): 892 s on 8 vCPUs (AMD EPYC).", "the phases, bands and saddle relaxed again in PBEsol, in our DFT code, with steps from PET-MAD (96 atoms): 13,931 s on 8 vCPUs (AMD EPYC).", "PBEsol single points in our DFT code, with a search for lower electronic states (96 atoms): 650 s on 16 vCPUs (AMD EPYC).", "the phases, bands and saddle relaxed again in LDA, in our DFT code, with steps from PET-MAD (96 atoms): 10,806 s on 8 vCPUs (AMD EPYC).", "LDA single points in our DFT code, with a search for lower electronic states (96 atoms): 991 s on 16 vCPUs (AMD EPYC).", "HSE06 single points in our DFT code, with a search for lower electronic states (96 atoms): 174 s on one H200.", "r²SCAN+rVV10 single points in our DFT code, with a search for lower electronic states and Berry phases (96 atoms): 1,696 s on 8 vCPUs (AMD EPYC).", "r²SCAN single points in our DFT code, with a search for lower electronic states and Berry phases (96 atoms): 1,662 s on 8 vCPUs (AMD EPYC).", "PBEsol single points in our DFT code, with a search for lower electronic states and Berry phases (96 atoms): 3,279 s on 16 vCPUs (AMD EPYC).", "LDA single points in our DFT code, with a search for lower electronic states and Berry phases (96 atoms): 2,371 s on 16 vCPUs (AMD EPYC).", "HSE06 single points in our DFT code, with a search for lower electronic states (96 atoms): 627 s on one H100."]}